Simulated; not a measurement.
{"formula": "Fe2Pt8Cu", "space_group": "C2/m", "property": "orbital make-up of the electronic states", "method": {"name": "r²SCAN, with Löwdin's projections of the states", "program": "our DFT code", "known_error": "In our tests on 61 crystals, our DFT code and VASP agreed within 0.05 eV on a centre and 1 point on a share nine times in ten, but another choice of orbitals often changes a share by 10 to 60% of itself, and typically moves a centre by 0.1 eV, or by 0.3 for an early metal's d and 0.7 for a metal's p."}, "notes": ["Our DFT code projects the states on free atoms' orbitals, made orthogonal by Löwdin's method, and our own script averages over energy, so counts and shares are approximate.", "A shell's centre is the mean energy of the middle 80% of its filled states, over all its element's atoms, and its marks are the means around their 10% and 90% points. Its count includes its share of the bonds, so a formally empty shell has one too.", "Energies are from the Fermi level, and states are counted down to −12 eV. A shell may have gaps between its marks, so its centre is a mean and needn't be a level. Weight in a distant band can pull a mark far out, and the centre too.", "Densities of states are of both spins, and are converged to about 5%, except beside narrow peaks and in dips. Those at the Fermi level are averaged over about 0.1 eV, so beside a steep edge they take in its tail.", "The rest of the states lies in shells that aren't named, such as most elements' outer s, or in no orbital, as between the atoms. Most metals' empty p shells aren't projected on, so their neighbours' counts and shares take in part of that weight.", "These states are calculated without spin–orbit coupling, which would split Pt 5d.", "The remaining notes are on the crystal's structure and ground state.", "r²SCAN puts the magnetic metals Cr, Fe and Co too low in energy beside many of their compounds, so one that has been made can seem unstable, most of all where that element is among its competing phases.", "r²SCAN can give a metal moments that are too large, or that the real one lacks, and can choose the wrong order."], "values": {"filled_shells": {"Fe 3d": {"electrons_per_atom": 6.4, "centre_eV": -3.91, "lower_mark_eV": -6.0, "upper_mark_eV": -1.2}, "Pt 5d": {"electrons_per_atom": 9.0, "centre_eV": -3.49, "lower_mark_eV": -6.1, "upper_mark_eV": -0.9}, "Cu 3d": {"electrons_per_atom": 9.7, "centre_eV": -2.33, "lower_mark_eV": -4.0, "upper_mark_eV": -1.1}}, "states_at_the_fermi_level_per_eV_per_atom": 0.7, "mean_states_per_eV_per_atom_in_ranges_from_the_fermi_level": {"−1.5 to 0 eV": 1.11, "−0.3 to 0 eV": 0.82, "0 to 0.3 eV": 0.66, "0 to 1.5 eV": 0.74}, "shares_at_the_fermi_level_percent": {"Pt 5d": 67, "Fe 3d": 18, "Cu 3d": 3, "the rest": 12}, "states_at_the_fermi_level_per_eV_per_atom_of_its_element": {"Fe 3d": 0.69, "Pt 5d": 0.65, "Cu 3d": 0.25}}, "structure": {"cell": {"a": 13.849, "b": 3.902, "c": 6.175, "beta": 106.06}, "sites": [["Fe", "4i", 0.2736, 0, 0.3509], ["Pt", "4i", 0.0987, 0, 0.4594], ["Pt", "4i", 0.1803, 0, 0.9171], ["Pt", "4i", 0.358, 0, 0.8014], ["Pt", "4i", 0.4538, 0, 0.2714], ["Cu", "2a", 0, 0, 0]], "relaxed_in": "r²SCAN", "starting_structure": "a calculated one from the Alexandria database"}, "ground_state": {"method": "r²SCAN", "program": "our DFT code", "energy_above_hull_meV_per_atom": 48, "magnetic_order": "ferromagnetic"}, "notes_on_the_results": {"notes": ["Within 1.5 eV of the Fermi level the density of states, per eV and atom and averaged over about 0.1 eV, is highest (1.49) at the lower end of that range. Within 1.5 eV of the Fermi level it is lowest (0.58) at the upper end of that range."]}, "run_times": {"this_property": ["Our DFT code, r²SCAN single point with density of states (11 atoms, 600 k-points, 3,564-point k-mesh for the density of states, spin-polarised): 2.0 min on 16 vCPUs (AMD EPYC)."]}}